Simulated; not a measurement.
{"formula": "Y6RhTe2", "space_group": "Pnma", "property": "Bader charges", "method": {"name": "r²SCAN+rVV10, with Bader's analysis of the density", "program": "our DFT code", "known_error": "In our tests on over 100 crystals, our DFT code's and VASP's mean charges of an element differed by 0.01 e in the median, and by about 0.3 e at most, in perchlorates, where our DFT code's match a calculation with all the electrons."}, "notes": ["Sites are numbered by element in the order of the structure's list, and are given only where an element's atoms differ by 0.05 e or more.", "A Bader charge is not an oxidation state: in a salt it's usually smaller, and in an alloy it also counts how the atoms share the space.", "Our own script averages the atoms' charges, and gives any maximum of the density on a bond between two like atoms of a non-metal or metalloid to those atoms.", "The values leave out spin–orbit coupling."], "caution": "Some of these results are doubtful; see the notes after them.", "values": {"mean_charges_e": null}, "structure": {"cell": {"a": 21.718, "b": 4.01, "c": 11.499}, "sites": [["Y", "4c", 0.0045, 0.25, 0.1161], ["Y", "4c", 0.1096, 0.25, 0.8023], ["Y", "4c", 0.1525, 0.25, 0.5266], ["Y", "4c", 0.2645, 0.25, 0.2379], ["Y", "4c", 0.3569, 0.25, 0.5602], ["Y", "4c", 0.4766, 0.25, 0.8814], ["Rh", "4c", 0.4271, 0.25, 0.1333], ["Te", "4c", 0.1247, 0.25, 0.2634], ["Te", "4c", 0.2383, 0.25, 0.9545]], "relaxed_in": "r²SCAN+rVV10", "starting_structure": "a calculated one from the Materials Project"}, "ground_state": {"method": "r²SCAN+rVV10", "program": "our DFT code", "energy_above_hull_meV_per_atom": 4, "magnetic_order": "ferromagnetic", "kind_of_order_is_decided_in_this_method": false}, "notes_on_the_results": {"notes": ["A run for this analysis departs from the ground state's: a moment differs by 0.20 μB. So one of the two isn't converged, or they are in different states. For that reason its figures, which follow, don't count as the crystal's values.", "Bader charges, in e, as each element's mean: Y +1.06, Rh −2.89 and Te −1.64.", "The density has maxima away from the nuclei, whose 0.20 electrons per formula unit belong to no atom.", "Where an element's atoms differ, their charges by site are: Y1 +0.43, Y2 +0.87, Y3 +1.42, Y4 +1.22, Y5 +0.91 and Y6 +1.50.", "The atoms' regions have mean volumes, in Å³, of: Y 22.1, Rh 37.7 and Te 39.2.", "The remaining notes are on the crystal's structure and ground state.", "Learned potentials relaxed some other structures of this formula and put them higher, and DFT didn't calculate them, so one may still be lower.", "The magnetic order is undecided, since a rougher run with opposed spins, which are slight within the atomic spheres, ended near or below parallel spins and wasn't followed up. DFT often gives a metal weak moments that the real one lacks, so this one's may not be real."]}, "run_times": {"this_property": ["Our DFT code, r²SCAN+rVV10 single point with Bader charges, 2 runs (36 atoms, 96 k-points, spin-polarised): 9.7 to 11 min each on 16 vCPUs (AMD EPYC)."]}}